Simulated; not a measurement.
{"formula": "ZrPdAl2", "space_group": "P4/mmm", "property": "optical response and colour of a metal", "method": {"name": "r²SCAN", "program": "dft", "known_error": "In our tests on 21 metals, its reflectance near 633 nm missed the measured one by 4 percentage points in the median, but by 19 to 28 in copper, TiN and AuAl₂, and in an earlier test by 38 in VN."}, "notes": ["The spectrum is that of independent particles, without local fields or spin–orbit coupling. The free electrons' damping isn't calculated, but taken as 0.1 eV. The transitions between bands are smeared by 0.1 eV, and their lifetimes, which would smooth peaks and dips, are left out.", "A reflectance is a flat surface's at normal incidence, and the colour is that of its mirror reflection in daylight. They and ε are means over polarisations. The film is free-standing and has that mean ε, and the sunlight is AM1.5G. The sphere is far smaller than the wavelength, and a value for a range is a mean over photon energy.", "The lowest plasmon is taken as the first energy at which ε₁ rises through zero with an ε₂ under 2, or under 5 if that zero is sharp. The strongest peak of energy loss can lie far higher. Over 8 eV ε₁ often grazes zero, so the plasmon can be many eV wide, and another zero could have counted. Its energy hasn't been tested against measurement."], "structure": {"cell": {"a": 3.058, "c": 7.101}, "sites": [["Zr", "1a", 0, 0, 0], ["Pd", "1b", 0, 0, 0.5], ["Al", "2h", 0.5, 0.5, 0.2884]], "relaxed_in": "r²SCAN", "starting_structure": "a calculated one from the Alexandria database"}, "values": {"unscreened_plasma_energy_of_free_electrons_eV": 4.82, "least_unscreened_plasma_energy_over_polarisations_eV": 4.74, "polarisation_of_plasmon_and_onset": "none, as they are those of the mean ε", "lowest_plasmon_eV": 17.45, "interband_onset_eV": null, "reflectance_percent": {"450 nm": 46, "550 nm": 52, "633 nm": 52, "650 nm": 53}, "permittivity_at_633_nm": {"ε1": 0.55, "ε2": 16}, "interband_ε2": {"0.5 eV": 33, "0.75 eV": 33, "1 eV": 31, "1.25 eV": 27, "1.5 eV": 26, "2 eV": 16, "3 eV": 13, "5 eV": 9.7}, "colour_CIELAB": {"L*": 77, "a*": -2, "b*": 4, "C*": 5}, "sunlight_absorbed_by_an_opaque_piece_percent": 42, "daylight_through_a_10_nm_film_percent": 26, "width_of_hyperbolic_range_eV": 0.0, "absorption_of_a_small_sphere_in_water_um2_per_um3": {"400 to 700 nm": 17, "700 to 1350 nm": 5.5}, "mean_interband_ε2_from_800_to_2500_nm": 30}, "ground_state": {"method": "r²SCAN", "program": "dft", "energy_above_hull_meV_per_atom": 66, "magnetic_order": "none"}, "notes_on_the_results": {"notes": ["The free electrons' plasma energy is 4.82 eV (4.7 across c and 5.0 along c). The mean ε₁ first rises through zero at 1.93 eV, but with an ε₂ of 16 that is too damped to count as a plasmon. The lowest zero that is sharp, or has little loss, is the plasmon at 17.45 eV.", "The mean ε₂ of the transitions between bands is already over 1 at 0.3 eV, the lowest energy that is looked at, so no onset is given. A clear window, in which it stays under 1 just above the plasmon, is looked for only where the plasmon lies under 5 eV.", "At 633 nm, by axis, ε is 3.7 + 18i across c and −5.7 + 13i along c. Depending on the polarisation, it reflects 49% across c and 57% along c, a contrast of 8 points.", "The absorption of a small sphere of it in water has no strong, clear peak between 0.5 and 5 eV, but rises to 55 μm² per μm³ by 5 eV. The sphere's plasmon needs ε₁ near −3.5 and a small ε₂.", "From 3.72 eV to 4.50 eV, ε₁ is negative for one polarisation and positive for another, and that is the widest of several such stretches. But to count as hyperbolic it has to be larger in size than ε₂ in both, and no such range is 0.05 eV wide. Within that stretch it comes nearest at 4.20 eV, where ε is −2.6 + 13i across c and 1.9 + 10i along c.", "The remaining notes are on the crystal's structure and ground state.", "Another structure of this formula, one from Alexandria in space group Cmcm, lies 31 meV per atom below the crystal."]}, "run_times": {"this_property": ["r²SCAN single point with independent-particle optics (4 atoms, 864 k-points, 432-point k-mesh for the optics, 50 bands, k·p interpolation between the k-points): 24 s on 4 vCPUs (Intel Xeon)."]}}